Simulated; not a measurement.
{"reaction": "GeH3(hmds) → GeH2 + SiMe3(NHSiMe3)", "what": "Reductive elimination of H–hmds from (bis(trimethylsilyl)amino)germane, in the gas", "ligands": {"hmds": "bis(trimethylsilyl)amido"}, "about": "Each species is calculated as one uncharged molecule in vacuum, in its lowest form found, whatever its form in a real solid, liquid or vapour. Molecules are chosen to fill series, and some have never been made.", "series": ["Reductive elimination of H–hmds from MH3(hmds), in the gas", "Reductive elimination of H–X from GeH3X, in the gas"], "method": {"program": "The DFT code, in Gaussian basis sets, with all electrons and scalar relativity (X2C).", "structures": "Shapes, conformers and spins were searched with the learned potential OrbMol-v2. The lowest few of each spin were then relaxed in PBE0-D3(BJ), which also gave the harmonic vibrations. That used x2c-TZVPPall on C and H, and the energies' basis on other atoms.", "energies": "Single points on those structures, each with a search for lower electronic states, in x2c-TZVPPall (quadruple zeta from K on) with added diffuse functions, and with no counterpoise correction. Open shells are unrestricted, and so is a singlet where that lowers it. Each species has the spin that is lowest in ωB97M-V, which is the main method. ωB97M(2) is a double hybrid.", "CCSD(T)": "On restricted Hartree–Fock orbitals, in x2c-TZVPPall, plus MP2's change on going to x2c-QZVPPall with added diffuse functions. Hf to Hg instead have cc-pwCVTZ-PP and cc-pwCVQZ-PP, with core potentials. The valence is correlated, with any shells just under it, and the rest is frozen. It isn't extrapolated to a complete basis.", "thermal_terms": "An ideal gas at 1 bar, of rigid rotors with PBE0-D3(BJ)'s unscaled harmonic vibrations. The entropy of modes under about 100 cm⁻¹ is damped by Grimme's formula. Only one conformer counts, so entropies and free energies of floppy molecules are rough. All the methods share these terms, and the spin–orbit shift.", "charges_and_bond_orders": "Intrinsic charges and spin populations come from the DFT code's own form of intrinsic atomic orbitals, and bond orders are Wiberg–Mayer indices in similar orbitals.", "spin_orbit_coupling": "Only degenerate radicals' first-order lowering is counted, from their PBE0 orbitals, or for a free atom from the DFT code's built-in PBE atom."}, "check_against_measurements": "This reaction counts as unchecked, as the check had too few cases like it. On 16 measured enthalpies of reductive elimination (of H2, CH4, SiH4 or a halogen, mostly from groups 13 and 14), ωB97M-V is off by a mean of 11 kJ/mol (3.7%), and passes the marks that were set beforehand.", "check_of_the_search": "Of 139 random reactions that were searched again, with 2.5 times the effort and other random starts, 0 of 263 species and 2 of 32 saddles came out over 4 kJ/mol lower. The largest fall in a barrier was 41 kJ/mol (13%). The reaction enthalpies moved by a mean of 0.1 kJ/mol (0.04%). That leaves out 1 whose repeat hadn't ended.", "products_less_reactants": {"enthalpy_at_298_K_kJ_per_mol": {"ωB97M-V": 147.7, "PBE0-D3(BJ)": 160.0, "r²SCAN-D4": 165.5, "ωB97M(2)": 160.6, "CCSD(T)": 157.5}, "agreement": "The 5 values agree on its sign. They span 18 kJ/mol, or 12% of ωB97M-V's.", "its_parts_kJ_per_mol": {"ωB97M-V electronic energy": 153.4, "spin–orbit shift": 0.0, "PBE0-D3(BJ) zero-point energy": -10.3, "heating to 298 K": 4.6}, "PBE0-D3(BJ)_entropy_at_298_K_J_per_mol_K": 172, "ωB97M-V_Gibbs_energy_at_1_bar_kJ_per_mol": {"298 K": 96, "500 K": 61, "700 K": 26}, "D3(BJ)_dispersion's_part_of_PBE0's_value_kJ_per_mol": 18.6}, "barrier": {"path": "One step, in the reactant's spin, in which a hydrogen moves from the centre to the ligand, which leaves. No other mechanism was searched, and one may be faster.", "search": "It's the lowest found in 32 tries with the learned potential OrbMol-v2, refined in PBE0-D3(BJ). Only the potential's own saddle, which lies close by, was followed downhill to both sides.", "check_against_measurements": "This reaction counts as unchecked, as the check had too few cases like it. A check on 9 measured activation energies (of β-hydride elimination from alkyls of B, Al and Ga, and of the decay of SiH4, Si2H6 and GeH4) missed its marks, as only 5 gave a saddle in PBE0. With ωB97M-V added for such saddles, 9 of the same cases give one, and ωB97M-V is off by a mean of 10 kJ/mol (6.3%), and most on Si2H6, whose saddle lies under its products. Its changes between like molecules are 83% off, and too few are clear for a verdict.", "from_the_separate_reactants_to_the_saddle_without_tunnelling": {"enthalpy_at_298_K_kJ_per_mol": {"ωB97M-V": 228.9, "PBE0-D3(BJ)": 216.2, "r²SCAN-D4": 207.0, "ωB97M(2)": 229.8, "CCSD(T)": 223.8}, "agreement": "The 5 values agree on its sign. They span 23 kJ/mol, or 10% of ωB97M-V's.", "its_parts_kJ_per_mol": {"ωB97M-V electronic energy": 237.1, "spin–orbit shift": 0.0, "PBE0-D3(BJ) zero-point energy": -8.1, "heating to 298 K": -0.1}, "PBE0-D3(BJ)_entropy_at_298_K_J_per_mol_K": -1, "ωB97M-V_Gibbs_energy_at_1_bar_kJ_per_mol": {"298 K": 229, "500 K": 229, "700 K": 230}, "D3(BJ)_dispersion's_part_of_PBE0's_value_kJ_per_mol": -0.7}, "saddle_in_PBE0-D3(BJ)": {"imaginary_wavenumber_cm⁻¹": 1489, "breaking": [{"bond": "Ge–H", "length_Å": 1.598, "order": 0.68}, {"bond": "Ge–N", "length_Å": 2.067, "order": 0.79}], "forming": [{"bond": "N–H", "length_Å": 1.49, "order": 0.27}], "moving_hydrogen's_intrinsic_charge_e": 0.16, "centre's_intrinsic_charge_e": 0.26, "atoms_Å": "Ge 0.000 0.000 0.000; H -0.274 -1.455 -0.429; H 0.191 0.795 -1.307; H -0.524 0.686 1.345; C -0.923 3.394 0.099; Si -2.332 2.172 -0.072; C -2.742 1.908 -1.880; C -3.829 2.917 0.768; N -1.845 0.658 0.659; Si -2.864 -0.618 1.288; C -3.685 -1.526 -0.128; C -4.173 0.035 2.455; C -1.806 -1.807 2.278; H -0.678 3.565 1.150; H -1.219 4.353 -0.334; H -0.015 3.069 -0.411; H -1.916 1.444 -2.421; H -2.966 2.861 -2.366; H -3.618 1.264 -1.988; H -4.743 2.356 0.566; H -3.702 2.988 1.849; H -3.975 3.930 0.381; H -2.948 -1.869 -0.857; H -4.397 -0.881 -0.647; H -4.231 -2.402 0.233; H -4.952 0.605 1.951; H -4.652 -0.812 2.954; H -3.734 0.670 3.228; H -2.456 -2.557 2.736; H -1.070 -2.337 1.673; H -1.277 -1.294 3.084"}}, "rates": {"method": "Transition-state theory for this one path, with no tunnelling or recrossing. It's capped where the step or its reverse would outrun the collisions of hard spheres 5 Å across. It's the forward rate alone, in the high-pressure limit, so a small molecule at a reactor's pressure can be far slower, and a surface far faster. The rates aren't checked against measurements, and an error of 10 kJ/mol changes one 8-fold at 300 °C. The methods share their entropies, whose error can be tenfold too, and isn't in the spread.", "200 °C": {"log10_of_the_rate_per_s": {"ωB97M-V": -12.3, "PBE0-D3(BJ)": -10.9, "r²SCAN-D4": -9.9, "ωB97M(2)": -12.4, "CCSD(T)": -11.8}, "spread_across_methods_in_powers_of_ten": 2.5, "in_ωB97M-V": {"set_by": "the saddle", "ΔH_kJ_per_mol": 228, "log10_of_the_prefactor_of_exp(−ΔH/RT)_per_s": 12.9}}, "300 °C": {"log10_of_the_rate_per_s": {"ωB97M-V": -7.8, "PBE0-D3(BJ)": -6.7, "r²SCAN-D4": -5.8, "ωB97M(2)": -7.9, "CCSD(T)": -7.4}, "spread_across_methods_in_powers_of_ten": 2.1, "in_ωB97M-V": {"set_by": "the saddle", "ΔH_kJ_per_mol": 228, "log10_of_the_prefactor_of_exp(−ΔH/RT)_per_s": 12.9}}, "400 °C": {"log10_of_the_rate_per_s": {"ωB97M-V": -4.7, "PBE0-D3(BJ)": -3.7, "r²SCAN-D4": -3.0, "ωB97M(2)": -4.8, "CCSD(T)": -4.3}, "spread_across_methods_in_powers_of_ten": 1.8, "in_ωB97M-V": {"set_by": "the saddle", "ΔH_kJ_per_mol": 228, "log10_of_the_prefactor_of_exp(−ΔH/RT)_per_s": 13.0}}}, "species": [{"species": "GeH3(hmds)", "name": "(bis(trimethylsilyl)amino)germane", "formula": "C6H21GeNSi2", "spin": "singlet", "starts_relaxed": {"by the learned potential": 32, "by DFT, until clearly higher": 2}, "in_PBE0-D3(BJ)": {"bonds_to_the_centre": [{"ligand": "H", "count": 3, "distances_Å": {"Ge–H": 1.532}, "bond_order": 0.93, "relaxed_force_constant_N_per_m": 260, "ligand's_intrinsic_charge_e": -0.11}, {"ligand": "hmds", "count": 1, "distances_Å": {"Ge–N": 1.846}, "bond_order": 0.87, "relaxed_force_constant_N_per_m": 324, "ligand's_intrinsic_charge_e": -0.33}], "angles_degrees": {"H–Ge–H": [109], "H–Ge–N": [108, 111]}, "centre's_charge_e": {"intrinsic": 0.62, "Bader": 1.61}, "dipole_moment_D": 0.21, "highest_filled_level_eV": -6.82, "orbital_gap_eV": 6.48, "zero_point_energy_kJ_per_mol": 663.7, "entropy_at_298_K_J_per_mol_K": 568, "strongest_harmonic_infrared_bands_[cm⁻¹,km/mol]": [[839, 144], [861, 201], [878, 200], [986, 528], [1272, 166]], "atoms_Å": "Ge 0.000 0.000 0.000; H -0.022 -1.327 -0.766; H 0.652 1.066 -0.880; H 0.815 -0.169 1.283; C -1.073 3.443 0.128; Si -2.222 2.046 -0.362; C -2.219 1.859 -2.227; C -3.950 2.536 0.168; N -1.716 0.556 0.391; Si -2.760 -0.580 1.200; C -3.996 -1.316 -0.001; C -3.671 0.200 2.639; C -1.728 -1.980 1.905; H -1.062 3.565 1.213; H -1.412 4.384 -0.313; H -0.047 3.275 -0.202; H -1.231 1.588 -2.606; H -2.517 2.790 -2.716; H -2.920 1.078 -2.534; H -4.695 1.760 -0.017; H -3.990 2.806 1.224; H -4.243 3.416 -0.410; H -3.477 -1.841 -0.808; H -4.626 -0.550 -0.457; H -4.653 -2.033 0.498; H -4.468 0.873 2.323; H -4.124 -0.585 3.250; H -2.983 0.762 3.275; H -2.396 -2.677 2.417; H -1.192 -2.546 1.140; H -1.001 -1.623 2.637"}}, {"species": "GeH2", "name": "germylene", "formula": "H2Ge", "spin": "singlet", "spins_tried": ["singlet", "triplet"], "starts_relaxed": {"by the learned potential": 18, "by DFT, until clearly higher": 6}, "in_PBE0-D3(BJ)": {"bonds_to_the_centre": [{"ligand": "H", "count": 2, "distances_Å": {"Ge–H": 1.589}, "bond_order": 0.99, "relaxed_force_constant_N_per_m": 214, "ligand's_intrinsic_charge_e": -0.1}], "angles_degrees": {"H–Ge–H": [91]}, "centre's_charge_e": {"intrinsic": 0.2, "Bader": 0.81}, "dipole_moment_D": 0.24, "highest_filled_level_eV": -6.96, "orbital_gap_eV": 3.93, "zero_point_energy_kJ_per_mol": 28.4, "entropy_at_298_K_J_per_mol_K": 220, "strongest_harmonic_infrared_bands_[cm⁻¹,km/mol]": [[932, 56], [1906, 318], [1917, 357]], "atoms_Å": "Ge 0.000 0.000 0.000; H 1.074 0.072 -1.170; H 0.936 -0.985 0.825"}}, {"species": "SiMe3(NHSiMe3)", "name": "hexamethyldisilazane", "formula": "C6H19NSi2", "smiles": "C[Si](C)(C)N[Si](C)(C)C", "spin": "singlet"}], "run_times": ["search over shapes, conformers and spins, with the learned potential OrbMol-v2, 3 runs (3 to 31 atoms): 16 to 245 s each on 4 vCPUs (AMD EPYC).", "PBE0-D3(BJ) relaxations and vibrations, in the DFT code, 2 runs (28 to 31 atoms): 81 to 246 s each on 16 vCPUs (AMD EPYC).", "single points in four functionals, with PBE0's charges and bond orders, in the DFT code, 3 runs (28 to 31 atoms): 120 to 188 s each on 16 vCPUs (AMD EPYC).", "PBE0-D3(BJ) relaxations and vibrations, in the DFT code (3 atoms): 26 s on 4 vCPUs (AMD EPYC).", "single points in four functionals, with PBE0's charges and bond orders, in the DFT code (3 atoms): 13 s on 4 vCPUs (AMD EPYC).", "CCSD(T) in a triple-zeta basis, and MP2 in a quadruple-zeta one, in the DFT code, 2 runs (31 atoms): 44 to 49 s each on one H200.", "CCSD(T) in a triple-zeta basis, and MP2 in a quadruple-zeta one, in the DFT code (3 atoms): 5 s on 4 vCPUs (AMD EPYC).", "CCSD(T) in a triple-zeta basis, and MP2 in a quadruple-zeta one, in the DFT code (28 atoms): 26 s on one H100.", "search for the saddle point, with the learned potential OrbMol-v2 (31 atoms): 1,263 s on 4 vCPUs (AMD EPYC).", "PBE0-D3(BJ) saddle search and vibrations, in the DFT code (31 atoms): 235 s on 16 vCPUs (AMD EPYC)."]}